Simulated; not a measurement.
{"formula": "Cr4CoIr3", "space_group": "I4/mmm", "property": "plasma frequency and Fermi velocity", "method": {"name": "r²SCAN", "program": "The DFT code and BoltzTraP2 26.3.1", "known_error": "In our tests on 28 metals, its plasma frequencies missed the measured ones by 13% in the median and were mostly too high, most of all in the magnets Fe and FeSn, at 1.7 and 2.6 times the measured."}, "notes": ["The sums over the Fermi surface are at 300 K, without spin–orbit coupling, averaged over magnetic domains. The plasma frequency is Drude's, unscreened. All electrons are taken to have one mean free path λ, which isn't calculated. Correlations that make electrons heavier are left out.", "These are the figures of the magnetic order that is given, and can change much with that order.", "The remaining notes are on the crystal's structure and ground state.", "r²SCAN puts the magnetic metals Cr, Fe and Co too low in energy beside many of their compounds, so one that has been made can seem unstable, most of all where that element is among its competing phases.", "r²SCAN can give a metal moments that are too large, or that the real one lacks, and can choose the wrong order.", "r²SCAN's large moments on Cr made several metals' volumes over 5% too large in our tests."], "caution": "Some of these results are doubtful; see the notes after them.", "values": {"plasma_frequency_eV": 4.23, "rms_fermi_velocity_1e5_m_per_s": 2.65, "resistivity_times_mean_free_path_1e-16_ohm_m2": 8.1, "lowest_plasma_frequency_eV": 3.0, "highest_plasma_frequency_eV": 4.72, "resistivity_times_mean_free_path_along_best_axis_1e-16_ohm_m2": 6.55, "resistivity_times_mean_free_path_along_worst_axis_1e-16_ohm_m2": 15.4}, "structure": {"cell": {"a": 3.772, "c": 14.788}, "sites": [["Cr", "8g", 0, 0.5, 0.1225], ["Co", "2a", 0, 0, 0], ["Ir", "2b", 0, 0, 0.5], ["Ir", "4e", 0, 0, 0.2494]], "relaxed_in": "r²SCAN", "starting_structure": "a calculated one from the Alexandria database"}, "ground_state": {"method": "r²SCAN", "program": "dft", "energy_above_hull_meV_per_atom": 72, "magnetic_order": "antiferromagnetic"}, "notes_on_the_results": {"notes": ["The plasma frequency is 4.72 eV in the ab plane and 3.00 along c, with a root mean square of 4.23. On their own k-mesh, these sums have 1.28 states per eV and atom at the Fermi level.", "The resistivity times λ is 6.55 × 10⁻¹⁶ Ω m² in the ab plane and 15.4 along c, with a harmonic mean of 8.10.", "A check of the slopes at some points suggests that the interpolation makes the plasma frequency about 3% too low.", "The remaining notes are on the crystal's structure and ground state.", "In its magnetic order, a distortion shifts atoms by up to 0.01 Å, which is averaged out in the structure that is given."]}, "run_times": {"this_property": ["r²SCAN single point with band energies, 49 runs (16 atoms, 462 k-points, spin-polarised): from 89 s (bands at 75 k-points) to 3.3 min (bands at 320 k-points) on 16 vCPUs, summing to 2.1 h.", "BoltzTraP2, band interpolation and Boltzmann transport, 5 runs (16 atoms): from 5 s (40 bands, 75 irreducible k-points) to 85 s (40 bands, 3,150 irreducible k-points) on 4 vCPUs (AMD EPYC), summing to 2.2 min.", "BoltzTraP2, band interpolation and Boltzmann transport (16 atoms, 40 bands, 8,736 irreducible k-points): 6.2 min on 32 vCPUs (AMD EPYC).", "Together these used 36 vCPU-hours."]}}